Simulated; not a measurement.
{"formula": "Ca2PbSnS4", "space_group": "P2/m", "property": "band gap", "method": {"name": "HSE06, without phonons or spin–orbit coupling, but for the values that name the coupling", "program": "dft", "known_error": "In our tests on 56 compounds of Tl, Pb or Bi, HSE06 without spin–orbit coupling missed the measured gap by 0.5 eV on average, and was usually too wide."}, "notes": ["The change that spin–orbit coupling makes to the gap is from HSE06 made self-consistent with it.", "In our tests on 16 gaps under 4 eV, HSE06 with the coupling was 0.2 eV narrower than measured on average, and it can be 1 eV narrower in an ionic crystal.", "Coordinates of k are in the reciprocal axes of the conventional cell."], "values": {"band_gap_eV": 2.04, "gap_type": "direct", "valence_top_at": "zone-boundary point k = (0, 0, 0.5)", "conduction_bottom_at": "zone-boundary point k = (0, 0, 0.5)", "least_direct_gap_eV": 2.04, "band_gap_with_spin_orbit_eV": 1.81, "least_direct_gap_with_spin_orbit_eV": 1.81}, "structure": {"cell": {"a": 7.094, "b": 4.097, "c": 7.186, "beta": 109.22}, "sites": [["Ca", "1a", 0, 0, 0], ["Ca", "1e", 0.5, 0.5, 0], ["Pb", "1f", 0, 0.5, 0.5], ["Sn", "1g", 0.5, 0, 0.5], ["S", "2m", 0.2576, 0, 0.7644], ["S", "2n", 0.2487, 0.5, 0.2377]], "relaxed_in": "r²SCAN", "starting_structure": "a calculated one from the Alexandria database"}, "ground_state": {"method": "r²SCAN", "program": "dft", "energy_above_hull_meV_per_atom": 59, "band_gap_eV": 1.78, "band_gap_with_spin_orbit_eV": 1.52, "magnetic_order": "none"}, "run_times": {"this_property": ["HSE06 single point with band energies (8 atoms, 54 k-points, bands at 4 k-points): 18 s on 16 vCPUs (Intel Xeon).", "HSE06 single point (8 atoms, 16 k-points): 7 s on 16 vCPUs (Intel Xeon).", "HSE06+SOC single point (8 atoms, 16 k-points): 32 s on 16 vCPUs (Intel Xeon).", "Together these used 15 vCPU-minutes."]}}